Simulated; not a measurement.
{"formula": "MgCO3", "space_group": "P321", "property": "dielectric response", "method": {"name": "r²SCAN perturbation theory, at 0 K", "program": "dft", "known_error": "In our tests against measurements, in r²SCAN, electronic permittivities of main-group and closed-shell compounds were typically 4% too high (65 crystals), and static ones under 20 were 4% off (85, mostly measured at room temperature)."}, "notes": ["The indices and the reflectance, at normal incidence, hold well below the gap and above the vibrations, and the polarisability is by Clausius and Mossotti's relation. A single permittivity is a mean over directions, and the single index and the reflectance follow from the mean electronic permittivity. The principal indices are listed lowest first, and the birefringence is their spread.", "Tensors have x along a and y in the plane of a and b, and a Born tensor is that of the atom at its site's listed position, with a row for each direction of the field. An element's sites are numbered in the structure's order.", "The listed frequencies are harmonic, at Γ and transverse, with each degenerate set given once. Stability away from Γ wasn't calculated.", "The static permittivity is for a cell that keeps its shape, so it leaves out any part from a piezoelectric strain.", "The remaining notes are on the crystal's structure and ground state.", "The gap in r²SCAN is typically 20 to 30% too narrow, by our tests."], "structure": {"cell": {"a": 4.62, "c": 7.644}, "sites": [["Mg", "1a", 0, 0, 0], ["Mg", "2d", "1/3", "2/3", 0.3366], ["C", "1b", 0, 0, 0.5], ["C", "2d", "1/3", "2/3", 0.8262], ["O", "3f", 0.7221, 0, 0.5], ["O", "6g", 0.0566, 0.3875, 0.8266]], "relaxed_in": "r²SCAN", "starting_structure": "a guess, made by putting other elements into another crystal's structure, and relaxing or resizing it with learned potentials"}, "values": {"static_permittivity": 6.78, "electronic_permittivity": 2.65, "ionic_permittivity": 4.13, "refractive_index": 1.63, "principal_refractive_indices": [1.508, 1.685, 1.685], "birefringence": 0.177, "reflectance_below_the_gap": 0.057, "electronic_polarisability_Å3_per_formula_unit": 3.99, "static_permittivity_tensor": [[7.34, 0, 0], [0, 7.34, 0], [0, 0, 5.65]], "electronic_permittivity_tensor": [[2.84, 0, 0], [0, 2.84, 0], [0, 0, 2.27]], "born_charges_e": [{"site": "Mg1", "mean": 2.26, "tensor": [[2.29, 0, 0], [0, 2.29, 0], [0, 0, 2.2]]}, {"site": "Mg2", "mean": 2.21, "tensor": [[2.28, 0.28, 0], [-0.28, 2.28, 0], [0, 0, 2.06]]}, {"site": "C1", "mean": 2.23, "tensor": [[3.07, 0, 0], [0, 3.07, 0], [0, 0, 0.53]]}, {"site": "C2", "mean": 2.21, "tensor": [[3.09, 0.1, 0], [-0.1, 3.09, 0], [0, 0, 0.46]]}, {"site": "O1", "mean": -1.48, "tensor": [[-2.39, 0, 0], [0, -1.19, -0.14], [0, -0.1, -0.87]]}, {"site": "O2", "mean": -1.48, "tensor": [[-1.48, -0.56, -0.06], [-0.51, -2.1, 0.07], [-0.09, 0.06, -0.86]]}], "infrared_active_frequencies_cm-1": [127, 177, 221, 228, 266, 275, 281, 314, 331, 357, 360, 373, 421, 733, 740, 743, 864, 879, 1103, 1427, 1452, 1466], "permittivity_that_each_adds": [0.01, 0.0, 0.5, 0.68, 0.37, 0.01, 0.25, 0.01, 0.3, 0.37, 0.38, 0.73, 0.02, 0.0, 0.0, 0.01, 0.04, 0.0, 0.0, 0.32, 0.09, 0.03], "other_optical_frequencies_cm-1": [288, 298, 425, 881, 1104, 1107], "highest_polar_longitudinal_frequency_cm-1": 1603}, "measured": ["Measured on MgCO3 (R-3c): highest zone-centre phonon 1446 cm⁻¹ (single crystal, Raman).", "Measured on MgCO3 (trigonal): refractive index 1.7 (at 589 nm, higher of two listed values).", "Measured on MgCO3 (magnesite, R-3c): size of the birefringence 0.202 (single crystal, at 589 nm).", "Measured on MgCO3 (magnesite, R-3c): size of the birefringence 0.191 (at 589 nm, uniaxial negative).", "Measured on MgCO3 (R-3c): static permittivity 8.1 (291 K, at 200 kHz).", "Measured on MgCO3 (R-3c): static permittivity 8.1 (298 K).", "Measured on MgCO3 (R-3c): static permittivity 8.1 (291 K, at 0.2 MHz)."], "ground_state": {"method": "r²SCAN", "program": "dft", "energy_above_hull_meV_per_atom": 28, "magnetic_order": "none"}, "notes_on_the_results": {"notes": ["Of the 4.13 that the ions add to the mean permittivity, 0.73 comes from the vibration at 373 cm⁻¹ (kinetic energy 63% O and 34% Mg), 0.68 from that at 228 cm⁻¹ (66% O and 32% Mg) and 0.50 from that at 221 cm⁻¹ (89% O). The polar vibrations' mean frequency, weighted by what each adds and taken over inverse squares, is 298 cm⁻¹.", "The lowest optical vibration's kinetic energy is 74% O, 16% C and 10% Mg, and the highest one's 74% C and 26% O.", "The remaining notes are on the crystal's structure and ground state.", "The crystal lies 28 meV per atom above another structure of this formula, a measured one (COD 9000971) in space group R-3c."]}, "run_times": {"this_property": ["r²SCAN DFPT Γ-point phonons, permittivity and Born charges with their ground state (15 atoms, 75 k-points, further k-points of its own for the field's response): 19 s on 16 vCPUs (Intel Xeon)."]}}